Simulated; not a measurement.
{"formula": "C", "space_group": "Fd-3m", "property": "the gap and the moments in HISS, a hybrid with two range separations", "method": {"name": "a middle-range hybrid, starting from the crystal as relaxed in r²SCAN", "program": "dft", "run_in": "HISS", "in_general": "HISS has exact exchange only at middle range (Lucero et al., 2012). Spin–orbit coupling and zero-point motion are left out. Allowing for those, in our tests it usually beat HSE06 in main-group semiconductors above 1.5 eV (tetrahedral ones mostly within 0.3), copper and silver halides, and wide-gap ionic crystals, though there it stays too narrow. Narrower gaps were too wide, and transition-metal oxides' by up to 3 eV. The DFT code gives the levels and the moments, and our own scripts find the band edges among them.", "caveats": ["The authors of HISS fitted its three parameters partly to the band gaps of a small set of solids, and this crystal may have been among them."]}, "notes": ["The DFT code calculated the crystal as relaxed in r²SCAN, with no atom moved, in HISS, which has exact exchange only at middle range, on PBE: at most 36%, where two electrons are 0.8 Å apart, and none where they meet or are far apart."], "values": {"band_gap_by_HISS_in_eV": 6.02, "excess_of_the_least_direct_gap_over_the_band_gap_by_HISS_in_eV": 1.75}, "structure": {"origin_choice": 2, "cell": {"a": 3.56}, "sites": [["C", "8a", 0.125, 0.125, 0.125]], "relaxed_in": "r²SCAN", "starting_structure": "a measured one from the Crystallography Open Database"}, "notes_on_the_results": {"notes": ["Band gap (HISS): 6.02 eV, indirect, from Γ to a point near k = (0.72, 0, 0). The least direct gap is 7.78 eV, at Γ. r²SCAN's own gap is 4.36 eV, and its least direct gap is 5.90 eV. Here k is in the reciprocal axes of the conventional cell."]}, "run_times": {"this_calculation": ["HISS single point with band energies (2 atoms, 432 k-points, bands at 2 k-points): 2 s on 16 vCPUs (Intel Xeon)."]}}